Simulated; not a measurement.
{"formula": "SrGe2", "space_group": "P6_3mc", "property": "orbital make-up of the electronic states", "method": {"name": "r²SCAN, with Löwdin's projections of the states", "program": "our DFT code", "known_error": "In our tests on 61 crystals, our DFT code and VASP agreed within 0.05 eV on a centre and 1 point on a share nine times in ten, but another choice of orbitals often changes a share by 10 to 60% of itself, and typically moves a centre by 0.1 eV, or by 0.3 for an early metal's d and 0.7 for a metal's p."}, "notes": ["Our DFT code projects the states on free atoms' orbitals, made orthogonal by Löwdin's method, and our own script averages over energy, so counts and shares are approximate.", "A shell's centre is the mean energy of the middle 80% of its filled states, over all its element's atoms, and its marks are the means around their 10% and 90% points. Its count includes its share of the bonds, so a formally empty shell has one too.", "Energies are from the Fermi level, and states are counted down to −17 eV. A shell may have gaps between its marks, so its centre is a mean and needn't be a level. Weight in a distant band can pull a mark far out, and the centre too.", "Densities of states are of both spins, and are converged to about 5%, except beside narrow peaks and in dips. Those at the Fermi level are averaged over about 0.1 eV, so beside a steep edge they take in its tail.", "The rest of the states lies in shells that aren't named, such as most elements' outer s, or in no orbital, as between the atoms. Most metals' empty p shells aren't projected on, so their neighbours' counts and shares take in part of that weight.", "The empty d shell of Sr is projected on for the shares, and not for the counts.", "The d shell of Sr is wide enough to take in part of the neighbours' states, so its weight at the Fermi level can be too high."], "structure": {"cell": {"a": 4.102, "c": 10.713}, "sites": [["Sr", "2b", "1/3", "2/3", 0], ["Ge", "2a", 0, 0, 0.2139], ["Ge", "2b", "1/3", "2/3", 0.3099]], "relaxed_in": "r²SCAN", "starting_structure": "a calculated one from the Alexandria database"}, "values": {"filled_shells": {"Ge 4s": {"electrons_per_atom": 1.5, "centre_eV": -9.15, "lower_mark_eV": -11.7, "upper_mark_eV": -5.0}, "Ge 4p": {"electrons_per_atom": 3.1, "centre_eV": -3.43, "lower_mark_eV": -8.1, "upper_mark_eV": -1.7}}, "states_at_the_fermi_level_per_eV_per_atom": 0.08, "mean_states_per_eV_per_atom_in_ranges_from_the_fermi_level": {"−1.5 to 0 eV": 0.1, "−0.3 to 0 eV": 0.031, "0 to 0.3 eV": 0.24, "0 to 1.5 eV": 0.59}, "shares_at_the_fermi_level_percent": {"Ge 4p": 42, "Sr 4d": 29, "Ge 4s": 18, "the rest": 10}, "states_at_the_fermi_level_per_eV_per_atom_of_its_element": {"Sr 4d": 0.07, "Ge 4s": 0.022, "Ge 4p": 0.05}}, "ground_state": {"method": "r²SCAN", "program": "our DFT code", "energy_above_hull_meV_per_atom": 11, "magnetic_order": "none"}, "notes_on_the_results": {"notes": ["Within 1.5 eV of the Fermi level the density of states, per eV and atom and averaged over about 0.1 eV, is highest (1.10) at the upper end of that range. Within 1.5 eV of the Fermi level it is lowest (0.026) at −0.20 eV.", "The remaining notes are on the crystal's structure and ground state.", "The crystal lies 11 meV per atom above another structure of this formula, a measured one (COD 7221212) in space group P-3m1."]}, "run_times": {"this_property": ["Our DFT code, r²SCAN single point with density of states, 2 runs (6 atoms, 400 k-points, 2,166-point k-mesh for the density of states): 83 to 88 s each on 4 vCPUs (Intel Xeon).", "Of these, the runs added for the analysis of the shells (methods run: r²SCAN) used 5.9 vCPU-minutes.", "Of these, the runs added for the analysis of the Fermi level (methods run: r²SCAN) used 5.5 vCPU-minutes.", "A calculation may also rest on runs that weren't added for it."]}}